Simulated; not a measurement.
{"material": "amorphous Si₈₇Al₁₃ oxynitride with 6% N", "nominal_atomic_percent": {"Al": 4.52, "N": 3.92, "O": 61.35, "Si": 30.22}, "how_its_cells_were_made": "The learned potential PET-MAD-S 1.6 cooled 6 melts of about 99 atoms (starting temperature 4200 to 4500 K) at 92 to 98 K/ps, with its pressure corrected to DFT's, to 45% of their starting temperature, and then to 300 K in a few ps. VASP, in r²SCAN+rVV10 without spin, then relaxed each glass's atoms and volume at 0 K. Springs kept the hot anions from pairing. So fast a quench leaves more disorder than a real glass has, and the composition may really crystallise or unmix.", "cell": "Number 5 of 6. One cell's values scatter about the glass's.", "atoms_in_the_cell": {"Al": 5, "N": 5, "O": 62, "Si": 31}, "structure": {"method": "A learned potential's quench, last relaxed in r²SCAN+rVV10 by our DFT code.", "cubic_cell_side_angstrom": 11.317, "positions_angstrom": {"Al": [[5.68, 3.6, 2.51], [3.47, 2.52, 0.36], [2.4, 10.96, 10.6], [8.91, 4.32, 5.85], [0.8, 1.74, 0.23]], "N": [[2.91, 8.65, 2.07], [4.94, 1.41, 6.41], [1.18, 6.9, 2.46], [2.39, 1.57, 10.45], [8.3, 4.94, 7.53]], "O": [[10.4, 0.24, 2.05], [7.8, 7.76, 0.84], [3.07, 1.41, 4.54], [8.79, 2.64, 5.49], [0.22, 4.76, 1.25], [8.91, 8.86, 4.06], [9.24, 9.08, 8.81], [10.74, 2.44, 10.84], [0.19, 9.25, 1.97], [0.58, 2.32, 2.07], [0.63, 2.5, 8.56], [10.33, 6.98, 0.47], [10.4, 5.05, 5.58], [10.89, 8.67, 6.54], [7.73, 10.18, 2.09], [3.96, 7.9, 8.79], [2.63, 4.03, 0.04], [1.54, 0.13, 3.02], [0.94, 4.36, 3.87], [7.34, 3.21, 2.21], [9.61, 0.48, 6.68], [6.27, 4.86, 5.88], [9.41, 2.5, 8.46], [1.68, 6.79, 0.07], [9.05, 0.2, 9.37], [2.13, 8.53, 6.95], [10.47, 4.62, 9.34], [1.43, 4.33, 6.49], [5.66, 5.2, 3.24], [6.83, 9.75, 4.75], [7.33, 1.2, 7.67], [2.51, 0.88, 7.79], [6.8, 7.15, 4.69], [7.43, 9.88, 10.75], [9.93, 9.88, 11.25], [3.78, 3.71, 5.74], [5.54, 9.09, 1.29], [8.59, 0.31, 4.18], [8.3, 8.17, 6.59], [4.15, 10.84, 2.9], [3.88, 6.13, 1.32], [3.07, 3.35, 8.34], [5.22, 2.56, 3.81], [10.91, 1.35, 4.47], [2.24, 9.84, 9.32], [1.1, 6.65, 5.43], [8.55, 5.41, 1.51], [8.1, 4.93, 4.16], [3.22, 1.75, 1.85], [4.09, 10.15, 7.44], [5.94, 6.17, 8.18], [4.89, 3.7, 0.82], [10.08, 6.82, 8.13], [4.38, 5.62, 10.11], [3.47, 5.7, 7.52], [9.88, 3.61, 2.91], [8.46, 6.06, 10.16], [1.22, 8.98, 4.44], [4.96, 1.05, 8.8], [3.69, 10.61, 0.33], [6.0, 3.49, 8.07], [0.83, 11.23, 0.23]], "Si": [[7.11, 9.23, 0.91], [2.16, 2.1, 8.81], [8.02, 10.22, 3.68], [6.57, 5.58, 4.46], [2.95, 4.27, 7.0], [10.95, 10.4, 1.03], [3.08, 0.73, 3.08], [8.87, 1.06, 8.02], [2.61, 7.1, 1.44], [9.65, 8.22, 7.5], [0.63, 5.11, 5.32], [8.88, 10.07, 10.02], [4.12, 9.8, 1.64], [4.32, 2.31, 5.1], [4.41, 6.36, 8.67], [4.06, 0.44, 7.53], [8.44, 4.26, 2.63], [0.99, 8.2, 5.87], [7.7, 8.4, 5.11], [9.27, 5.58, 8.79], [5.9, 1.91, 7.75], [10.64, 3.02, 9.35], [6.64, 4.89, 7.48], [0.16, 0.96, 3.04], [3.92, 4.97, 0.18], [1.35, 8.56, 2.89], [9.44, 1.22, 5.22], [8.76, 6.54, 0.38], [0.11, 3.88, 2.57], [0.39, 6.37, 1.02], [3.06, 9.1, 8.15]]}}, "density": {"method": "The volume that VASP's r²SCAN+rVV10 gave after the learned potential's quench.", "known_error": "It was 4% from the measured density (root mean square) in 45 oxide glasses and dense films.", "g_per_cm3": 2.37}, "thermal_conductivity": {"method": "Calculated by the harmonic theory of Allen and Feldman, in r²SCAN+rVV10 without spin, by our plane-wave PAW DFT code. That relaxed the cell's atoms again at its volume, to 0.003 eV/Å, and found its force constants by perturbation theory, at 500 eV and Γ. They were interpolated to 4×4×4 wavevectors, with the long-ranged forces of the Born charges. A mode's diffusivity sums its couplings to the others by the heat flux, and we gave that sum's delta function a Gaussian's standard deviation of 1.5 meV, which is four spacings of the lower half of the modes. The modes have Bose–Einstein statistics, and the structure is frozen at every temperature. Anharmonicity, the long free paths of sound waves, any electrons' heat and a film's interfaces are left out.", "known_error": "It usually reads low, and it failed its check on films. For about 55 bulk oxide glasses at room temperature, it gave a median 0.8 of the measured value, and 0.65 to 1.1 for eight in ten. About a quarter of those were measured as diffusivities, which we multiplied by our own heat capacities. For 19 oxide and nitride films the median was 0.8 too, but that range was 0.5 to 1.6, and it predicted the changes between one laboratory's films no better than assuming none. In–Zn and In–Ga–Zn oxides read 0.45 to 0.75, and no oxide of Hf or Zr could be checked. Other temperatures are nearly unchecked, and the cold values can be much lower still, as Si₃N₄'s was at 100 K.", "at_300_k_w_per_m_k": 0.991, "along_x_y_and_z_at_300_k_w_per_m_k": [0.891, 1.04, 1.04], "by_temperature_w_per_m_k": {"100 K": 0.479, "150 K": 0.679, "200 K": 0.817, "250 K": 0.916, "300 K": 0.991, "400 K": 1.1, "500 K": 1.16, "600 K": 1.2}}, "dielectric_response": {"method": "Perturbation theory in r²SCAN+rVV10 by our DFT code, on a shifted 2×2×2 mesh, with the ions' part from the harmonic modes at Γ. One soft mode can dominate that part in a cell.", "known_error": "These weren't themselves checked against measurements. In 356 oxide cells both constants were a median 2% above those of a method in VASP, whose static constant erred by about 25% against measured oxides. That one was 1.6 to 1.8 times too high for five of nine films with much La or Zr, and only 0.4 to 0.6 of the four highest measured constants, those of Nb₂O₅, SrTa₂O₆, LaLuO₃ and a bismuth borate.", "electronic_dielectric_constant": 2.32, "static_dielectric_constant": 4.43, "mean_born_charges_e": {"Al": 2.6, "N": -1.88, "O": -1.65, "Si": 3.18}}, "run_times": ["r²SCAN+rVV10 relaxation, perturbation theory with a field and Allen–Feldman sums in our DFT code (103 atoms): 487 s on 16 vCPUs (AMD EPYC)."]}